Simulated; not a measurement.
{"material": "amorphous Y₅₄Hf₄₆ oxide", "nominal_atomic_percent": {"Hf": 16.85, "O": 63.37, "Y": 19.78}, "how_its_cells_were_made": "The learned potential PET-MAD-S 1.6 cooled 6 melts of about 101 atoms (starting temperature 4400 to 4500 K) at 96 to 300 K/ps, with its pressure corrected to DFT's, to 45% of their starting temperature, and then to 300 K in a few ps. VASP, in r²SCAN+rVV10 without spin, then relaxed each glass's atoms and volume at 0 K. Springs kept the hot anions from pairing. So fast a quench leaves more disorder than a real glass has, and the composition may really crystallise or unmix.", "cell": "Number 3 of 6. One cell's values scatter about the glass's.", "atoms_in_the_cell": {"Hf": 17, "O": 64, "Y": 20}, "structure": {"method": "A learned potential's quench, last relaxed in r²SCAN+rVV10 by our DFT code.", "cubic_cell_side_angstrom": 10.953, "positions_angstrom": {"Hf": [[5.46, 9.94, 1.24], [8.26, 1.92, 5.73], [8.24, 8.05, 3.64], [7.92, 4.46, 3.25], [3.54, 9.32, 4.82], [2.35, 2.85, 10.74], [8.07, 10.45, 9.79], [5.18, 4.48, 0.32], [10.91, 5.12, 0.22], [5.56, 1.06, 3.86], [5.01, 5.93, 8.49], [10.87, 6.35, 3.17], [2.5, 0.11, 9.25], [8.66, 0.07, 2.67], [5.2, 9.05, 9.12], [10.8, 1.47, 7.63], [2.36, 6.42, 5.36]], "O": [[9.2, 5.88, 10.3], [6.6, 3.99, 1.73], [1.69, 2.07, 3.61], [9.75, 7.56, 1.92], [7.52, 0.27, 4.48], [9.26, 2.97, 7.36], [9.76, 4.76, 2.21], [6.55, 8.99, 10.63], [1.54, 0.28, 7.32], [10.94, 8.56, 7.46], [3.82, 3.07, 1.11], [1.23, 4.37, 9.83], [6.7, 2.69, 4.62], [0.7, 7.5, 4.63], [7.28, 9.51, 8.21], [4.92, 8.12, 1.66], [9.07, 6.2, 4.39], [5.85, 7.57, 7.61], [6.34, 4.75, 7.44], [6.45, 0.62, 10.14], [3.35, 7.63, 3.88], [4.3, 10.55, 8.19], [9.21, 3.53, 4.72], [6.36, 3.27, 9.95], [0.98, 1.91, 9.25], [3.73, 5.54, 6.94], [1.89, 0.86, 0.3], [4.14, 2.43, 4.13], [9.64, 0.49, 9.02], [0.93, 4.87, 4.3], [1.42, 9.48, 9.7], [6.49, 5.25, 4.54], [4.87, 10.78, 5.39], [0.84, 6.96, 10.41], [2.83, 8.22, 6.38], [7.47, 9.3, 2.18], [1.7, 8.97, 1.7], [3.88, 4.59, 9.63], [1.2, 5.82, 7.04], [6.38, 0.75, 2.05], [9.6, 9.56, 3.72], [4.07, 5.63, 1.55], [9.25, 3.15, 10.61], [8.59, 2.2, 2.59], [3.84, 7.52, 9.41], [6.26, 5.96, 10.21], [3.69, 5.17, 4.37], [8.92, 5.85, 7.42], [3.52, 1.9, 9.45], [8.74, 0.27, 0.61], [9.1, 8.72, 10.17], [6.98, 1.15, 7.03], [4.07, 9.95, 10.71], [1.28, 5.87, 1.74], [3.88, 2.65, 6.93], [4.18, 10.54, 2.9], [8.54, 8.43, 5.93], [6.35, 8.11, 4.61], [7.35, 6.47, 2.45], [0.81, 3.24, 1.17], [1.92, 10.39, 4.62], [0.95, 2.93, 6.56], [10.69, 0.61, 2.23], [9.93, 0.68, 5.89]], "Y": [[5.2, 6.61, 3.23], [0.03, 8.74, 0.38], [7.38, 2.19, 0.63], [2.49, 1.51, 5.59], [5.05, 3.92, 5.59], [6.81, 9.89, 6.14], [5.43, 1.75, 8.5], [9.12, 7.91, 8.11], [2.98, 7.47, 0.79], [10.55, 1.45, 0.02], [7.23, 6.46, 6.12], [2.36, 4.03, 7.91], [10.93, 9.49, 5.51], [7.79, 7.25, 0.47], [10.4, 4.71, 6.16], [10.66, 2.79, 3.12], [8.17, 4.34, 9.02], [1.96, 0.08, 2.36], [2.72, 3.98, 2.85], [1.71, 7.68, 8.4]]}}, "density": {"method": "The volume that VASP's r²SCAN+rVV10 gave after the learned potential's quench.", "known_error": "It was 4% from the measured density (root mean square) in 45 oxide glasses and dense films.", "g_per_cm3": 7.38}, "thermal_conductivity": {"method": "Calculated by the harmonic theory of Allen and Feldman, in r²SCAN+rVV10 without spin, by our plane-wave PAW DFT code. That relaxed the cell's atoms again at its volume, to 0.003 eV/Å, and found its force constants by perturbation theory, at 500 eV and Γ. They were interpolated to 4×4×4 wavevectors, with the long-ranged forces of the Born charges. A mode's diffusivity sums its couplings to the others by the heat flux, and we gave that sum's delta function a Gaussian's standard deviation of 1.1 meV, which is four spacings of the lower half of the modes. The modes have Bose–Einstein statistics, and the structure is frozen at every temperature. Anharmonicity, the long free paths of sound waves, any electrons' heat and a film's interfaces are left out.", "known_error": "It usually reads low, and it failed its check on films. For about 55 bulk oxide glasses at room temperature, it gave a median 0.8 of the measured value, and 0.65 to 1.1 for eight in ten. About a quarter of those were measured as diffusivities, which we multiplied by our own heat capacities. For 19 oxide and nitride films the median was 0.8 too, but that range was 0.5 to 1.6, and it predicted the changes between one laboratory's films no better than assuming none. In–Zn and In–Ga–Zn oxides read 0.45 to 0.75, and no oxide of Hf or Zr could be checked. Other temperatures are nearly unchecked, and the cold values can be much lower still, as Si₃N₄'s was at 100 K.", "at_300_k_w_per_m_k": 0.892, "along_x_y_and_z_at_300_k_w_per_m_k": [0.915, 0.873, 0.889], "by_temperature_w_per_m_k": {"100 K": 0.457, "150 K": 0.63, "200 K": 0.752, "250 K": 0.835, "300 K": 0.892, "400 K": 0.96, "500 K": 0.997, "600 K": 1.02}}, "dielectric_response": {"method": "Perturbation theory in r²SCAN+rVV10 by our DFT code, on a shifted 2×2×2 mesh, with the ions' part from the harmonic modes at Γ. One soft mode can dominate that part in a cell.", "known_error": "These weren't themselves checked against measurements. In 356 oxide cells both constants were a median 2% above those of a method in VASP, whose static constant erred by about 25% against measured oxides. That one was 1.6 to 1.8 times too high for five of nine films with much La or Zr, and only 0.4 to 0.6 of the four highest measured constants, those of Nb₂O₅, SrTa₂O₆, LaLuO₃ and a bismuth borate.", "electronic_dielectric_constant": 4.2, "static_dielectric_constant": 23.1, "mean_born_charges_e": {"Hf": 4.84, "O": -2.49, "Y": 3.84}}, "notes_on_the_results": {"remarks": ["1 of the 6 melts showed Bragg peaks at first, and ended amorphous only when cooled again, faster."]}, "run_times": ["r²SCAN+rVV10 relaxation, perturbation theory with a field and Allen–Feldman sums in our DFT code (101 atoms): 741 s on 16 vCPUs (AMD EPYC)."]}